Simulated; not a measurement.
{"step": "SiCl3CH3* → SiCl2CH3* + Cl*", "face": "TaSi₂(10-12)", "about": "Part of a network of reactions for the thermal atomic layer deposition of TaSi2 on itself. The slab was cut from the crystal at rev-vdW-DF2's lattice (a = 4.800, c = 6.586 Å), and is 7.6 Å thick, with its lowest 52% of atoms held and Si outermost. In rev-vdW-DF2 it had the lowest surface energy of 24 endings of 6 low-index faces that aren't polar, each in its smallest cell, at chemical potentials midway between those of the film's equilibria with its two neighbouring solids. In rev-vdW-DF2's tests of this slab with Cl, CO and an adatom, a finer k-mesh than the energies' moved an energy of adsorption by up to 0.009 eV (0.6%), a wider cell (where the site was the same) by 0.01 eV (0.7%), and more held layers by 0.06 eV (3.8%), where the percentages are of those energies' mean size.", "method": "Plane-wave PAW DFT in our DFT code. rev-vdW-DF2 made the structures and vibrations, from starts that learned potentials proposed, and r²SCAN+rVV10, optB88-vdW and RPBE are single points on those structures. optB88-vdW is close kin to rev-vdW-DF2, so their agreement shows little, and RPBE has no dispersion, so it binds large fragments too weakly. A star marks what is adsorbed. Each fragment is alone in its cell on a clean face, where a film that grows is crowded and rough. Energies are electronic, with no zero-point energy unless they say so. The slab is Ta27Si60, with its lowest 45 atoms held, in a cell of 1.53 nm² by 27.5 Å, with a dipole correction. Its k-mesh is 2×2 shifted for structures and 3×3 shifted for energies, which are extrapolated from a Gaussian smearing of 0.2 eV. Each energy had a search for lower electronic states. rev-vdW-DF2's also tested for a magnet, and the other methods have spin only where it found one. Wavenumbers are with the slab held still, so by the reduced mass the stretch of a bond to one of its atoms is too low, by up to about half where that atom is much the lighter. Reactants and products are each at their lowest found, and apart, from runs that aren't among those timed here. For a metal complex that any cycle doses, a whole silane, H2, O2, O3 and N2O, that is only among the forms in which it lands from the gas. Free molecules and solids were relaxed in rev-vdW-DF2 too, in cells and meshes of their own, and each method has one cutoff for them and the slab. Atoms count as bonded within 1.22 times the sum of their covalent radii plus 0.1 Å, and hollows of different stacking aren't told apart.", "search": "The learned potential PET-MAD began 18 scans and 40 guesses with the bonds half made, and refined the lowest, which it also tried at 24 other places. Another learned potential climbed from 32 copies of the lowest tops. DFT tried 4 of the lowest paths, and a lower one may exist. Moves between sites and conformers are taken to be faster than the step. One calculator jumped between all these structures, which is the likely cause of any warning on its trajectory's energy.", "known_errors": ["Against 15 barriers of small molecules on Ru, Rh, Ir and NiAl, derived from measurements (three are those of functionals that match molecular beams, one of them RPBE), the mean absolute error was 0.41 eV (46% of the mean size) in rev-vdW-DF2, 0.50 (55%) in r²SCAN+rVV10, 0.35 (39%) in optB88-vdW and 0.16 (18%) in RPBE. On average rev-vdW-DF2 put the 7 from the gas 0.56 eV (77%) too low, the 5 splittings on the surface 0.29 eV (31%) too low and the 3 recombinations 0.28 eV (22%) too high. In rev-vdW-DF2, 29 differences between them of over 0.2 eV (0.87 on average) were 58% off, and 86% had the right sign. So rev-vdW-DF2 missed our pass mark (0.2 eV and 25%, with differences under 50% off and 85% right in sign). RPBE met it. Trends between faces are barely tested. No measured case had a halogen, a precursor or a large ligand, or was on Mo or a silicide.", "A random 162 steps were searched again on PET-MAD alone, about three times as hard and from another seed. In rev-vdW-DF2 its top was over 0.1 eV lower (about 14% of a typical barrier) in 24, and that much higher in 11. Only 10 of the lower ones were converged saddles that lead to the products, and those were at most 0.5 eV lower.", "As a test of the program alone, VASP made r²SCAN+rVV10 single points on the same structures for 1099 steps of smaller fragments without spin. Its barriers differed from our DFT code's by a mean 0.004 eV (0.6% of their mean size), and by at most 0.03."], "outcome": "The top is a saddle that was converged on DFT's forces, with a negative curvature along its mode. DFT relaxations from its two sides gave the structures before and after it. Those could stop at 0.05 eV/Å, so either may be a shelf and no true minimum.", "top_above_the_reactants_eV": {"rev-vdW-DF2": 0.57, "r²SCAN+rVV10": 0.66, "optB88-vdW": 0.62, "RPBE": 0.89, "range": "0.32 eV, 47% of their mean size (0.09 eV without RPBE)"}, "top_above_the_free_molecule_eV": {"rev-vdW-DF2": 0.13, "r²SCAN+rVV10": 0.22, "optB88-vdW": 0.08, "RPBE": 1.1, "range": "1.02 eV, 267% of their mean size (0.14 eV without RPBE)", "signs": "agree"}, "reaction_energy_eV": {"rev-vdW-DF2": -0.8, "r²SCAN+rVV10": -0.83, "optB88-vdW": -0.7, "RPBE": -0.28, "range": "0.55 eV, 84% of their mean size (0.13 eV without RPBE)", "signs": "agree"}, "rates": {"about": "By transition-state theory, at kT/h over the highest in free energy of the top and the two sides, with no tunnelling, diffusion or count of equivalent paths. Where two fragments meet, a constant is per site, and is to be multiplied by both coverages. The adsorbate's atoms vibrate harmonically on a rigid slab, with imaginary modes and those under 50 cm⁻¹ raised to that, which understates the entropy of what is loosely bound.", "°C": [200, 300, 400], "forward": {"rev-vdW-DF2_zero_point_change_to_the_top_eV": -0.03, "rev-vdW-DF2_prefactor_over_the_top_at_300_°C_per_s": "8.0e+11", "log10_rate_constant_per_s": {"rev-vdW-DF2": [6.1, 7.1, 7.9], "r²SCAN+rVV10": [5.1, 6.3, 7.2], "optB88-vdW": [5.5, 6.7, 7.5], "RPBE": [2.6, 4.3, 5.4], "range": [3.5, 2.8, 2.5], "range_without_RPBE": [1.0, 0.8, 0.7]}}, "backward": {"rev-vdW-DF2_zero_point_change_to_the_top_eV": 0.0, "rev-vdW-DF2_prefactor_over_the_top_at_300_°C_per_s": "3.2e+12", "log10_rate_constant_per_s": {"rev-vdW-DF2": [-2.1, 0.5, 2.3], "r²SCAN+rVV10": [-3.3, -0.6, 1.4], "optB88-vdW": [-1.6, 0.9, 2.6], "RPBE": [0.0, 2.2, 3.7], "range": [3.3, 2.8, 2.3], "range_without_RPBE": [1.7, 1.5, 1.2]}}, "from_the_gas": {"about": "Of an ideal gas that is trapped at every collision, and then either leaves or takes this step, on 15 sites a nm².", "collisions_per_site_and_s_at_10_Pa": [6600.0, 6000.0, 5500.0], "log10_chance_per_collision": {"rev-vdW-DF2": [-6.0, -5.6, -5.2], "r²SCAN+rVV10": [-6.9, -6.3, -5.9], "optB88-vdW": [-5.4, -5.1, -4.8], "RPBE": [-16.3, -14.1, -12.5], "range": [10.9, 9.0, 7.7], "range_without_RPBE": [1.5, 1.2, 1.1]}}}, "in_rev-vdW-DF2": {"apart": {"SiCl3CH3*": "no bond to the slab", "SiCl2CH3*": "Si to 1 Ta", "Cl*": "Cl to 1 Si and 1 Ta"}, "along_the_path": {"before": {"eV_against_the_top_on_the_structures_mesh": -0.47, "parting_Si5–Cl7_Å": 2.06, "bonded": "no bond to the slab"}, "top": {"eV_against_the_top_on_the_structures_mesh": 0.0, "parting_Si5–Cl7_Å": 2.28, "bonded": "Si to 1 Si; Cl to 1 Ta"}, "after": {"eV_against_the_top_on_the_structures_mesh": -1.01, "parting_Si5–Cl7_Å": 3.52, "bonded": "Si to 1 Si; Cl to 1 Si and 1 Ta"}}, "at_the_top": {"bonds_to_the_slab_Å": {"Si5–Si(s)": [2.69], "Cl7–Ta(s)": [2.66]}, "own_bonds_Å": {"C1–H2": 1.1, "C1–H3": 1.1, "C1–H4": 1.1, "C1–Si5": 1.88, "Si5–Cl6": 2.09, "Si5–Cl7": 2.28, "Si5–Cl8": 2.12}, "bader_charge_e": -0.29, "bader_charges_e": {"C1": -0.7, "H2": 0.03, "H3": 0.05, "H4": 0.03, "Si5": 2.45, "Cl6": -0.73, "Cl7": -0.68, "Cl8": -0.73}, "work_function_eV": {"clean": 4.94, "with_it": 5.26}, "d_band_centre_of_the_bonded_atoms_when_clean_eV": 0.62, "largest_move_of_a_slab_atom_Å": 0.15, "wavenumbers_cm-1": "56i 24 30 59 81 91 128 145 170 194 230 246 293 423 469 681 754 800 1220 1384 1388 2936 3018 3033", "structure_Å": "C1 0.00 0.00 2.80; H2 0.54 0.94 2.61; H3 0.23 -0.33 3.83; H4 0.34 -0.75 2.07; Si5 -1.85 0.31 2.68; Cl6 -3.10 -1.36 2.68; Cl7 -2.77 2.25 1.89; Cl8 -2.23 1.01 4.64; Si(s) -1.70 -0.03 0.01; Ta(s) -3.30 1.98 -0.70"}}, "notes": ["SiCl3CH3* is taken as it lands from the gas, with no full bond from its Si to the slab. A form with one may be much lower, and may be the one in which it lands on another face.", "In RPBE the reactant lies above the free molecule at this structure, so that method's rates here mean little."], "run_times": ["a search for a fragment's poses with the learned potential PET-MAD (95 atoms): 654 s on 16 vCPUs (AMD EPYC).", "a search for a step's saddles with the learned potential PET-MAD (95 atoms): 2,480 s on 16 vCPUs (Intel Xeon).", "rev-vdW-DF2 search for a saddle and its ends in our DFT code, with the learned potential PET-MAD choosing the steps, 2 runs (95 atoms): 973 to 1,488 s each on 16 vCPUs (AMD EPYC).", "rev-vdW-DF2 relaxation of a slab in our DFT code (87 atoms): 36 s on 16 vCPUs (AMD EPYC).", "rev-vdW-DF2 single point on a slab in our DFT code, with a search for lower electronic states, 3 runs (87 to 95 atoms): 43 to 578 s each on 16 vCPUs (AMD EPYC).", "r²SCAN+rVV10 single point on a slab in our DFT code, with a search for lower electronic states, 2 runs (87 to 95 atoms): 302 to 309 s each on 16 vCPUs (AMD EPYC).", "optB88-vdW single point on a slab in our DFT code, with a search for lower electronic states, 2 runs (87 to 95 atoms): 92 to 106 s each on 16 vCPUs (AMD EPYC).", "RPBE single point on a slab in our DFT code, with a search for lower electronic states, 2 runs (87 to 95 atoms): 67 to 115 s each on 16 vCPUs (AMD EPYC, Intel Xeon).", "searches for saddles and their ends with a learned potential, and not DFT (95 atoms): 23 s on one shared H100.", "rev-vdW-DF2 force constants of an adsorbate by finite differences in our DFT code, 2 runs (95 atoms): 769 to 866 s each on 16 vCPUs (Intel Xeon)."]}